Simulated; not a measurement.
{"series": "The residual resistivity of ZrAl (CrB type) as it loses its order", "what_changes": "the long-range chemical order, and lastly the lattice", "about": "These values are gathered from the members' own records, and the series may have further members that aren't given here. A pair of members is compared in the methods that have both. The methods disagree on it if two put it in opposite orders, each by more than any stated margin, and it's otherwise too close to tell if one is within that margin. Signs are counted likewise. A percentage is null where the mean size is within the margin. Agreement between methods doesn't show that they're right.", "quantities": [{"quantity": "the residual resistivity, in µΩ·cm", "methods_and_checks": [{"for": ["an order of 0.75", "an order of 0.00"], "about": "The Kubo–Greenwood formula on plane-wave DFT in VASP, with our own extrapolation from an added scattering rate η to none, in three random supercells of about 200 sites, with their atoms at rest after relaxations by a learned potential and then PBEsol. The cells' scatter leaves a value unsure by several per cent or more, in all the methods alike, so close members' order is unsure. We didn't calculate whether a crystal would hold so much disorder. We compared about 680 of our results with about 3 defects for each 100 sites, in PBEsol, with the dilute limit by another method and program, which they needn't match exactly. In hosts with ample carriers, about 530 defects with no spin gave a median of 0.99 times that limit, with four fifths between 0.78 and 1.22 times, and all between 0.3 and 2.5. Another 70 weak scatterers, whose limit is under 5 µΩ·cm, gave 0.8 to 2.3 times, and 34 that were run with spin 0.2 to 1.9. In semimetals and other hosts with few carriers, 46 gave 0.1 to 3.3 times. That leaves out the cases that we call unresolved and ten whose guests lay in another place, and no larger amount was compared. The functionals share these errors, so their spread is no bound on them. This method narrowly passed its lab check on crystals. r²SCAN (or PBEsol, for three with moments) was off by a factor of 1.32 on average, where our limit for passing is 1.35, against the measured residual resistivities of 21 crystals with 2 to 26% of vacancies or solutes. It gave 0.6 to 1.3 times the measured value, but 3.5 times for one nitride whose perfect crystal is unstable. It put in the right order all ten pairs that differ only in amount, and whose measured values differ by over 20%. None had interstitials or exchanged atoms, and none was of NiAl, TiN, Ru, Mo, Rh or Ir."}, {"for": ["amorphous"], "about": "The Kubo–Greenwood formula on plane-wave DFT in VASP, with our own extrapolation from an added scattering rate η to none, in three glasses of about 140 atoms that a learned potential quenched, with their atoms at rest after relaxations by a learned potential and then PBEsol. The cells' scatter leaves a value unsure by several per cent or more, in all the methods alike, so close members' order is unsure. We haven't tested the size of the glass's cell, or the speed of its quench. This method missed its lab check on glasses. r²SCAN (or PBEsol, for one with moments) was off by a factor of 1.5 on average, where our limit for passing is 1.35, against the measured resistivities of 14 amorphous alloys of transition metals with Si, Al or N. It was too low for 12 of them, and sevenfold too low for the richest in Si. It also put two of Ti with Si in the wrong order, among three pairs that differ only in composition. All were of two elements, only one had N, and none had Cu, Ru, Rh, Ir, B, C, O or two transition metals."}], "members": [{"member": "an order of 0.75", "note": "A cell changed its shape by 4%, which a film's surroundings might not allow.", "r²SCAN": 171.0, "PBEsol": 162.0, "LDA": 161.0}, {"member": "an order of 0.00", "note": "In the relaxation up to 63% of a cell's atoms on sites moved by over 0.6 Å, so the lattice has partly rebuilt itself, and the name says only how it began. A cell changed its shape by 14%, which a film's surroundings might not allow.", "r²SCAN": 188.0, "PBEsol": 175.0, "LDA": 172.0}, {"member": "amorphous", "r²SCAN": 192.0, "PBEsol": 181.0, "LDA": 179.0}], "agreement": {"margin": 2.0, "all methods": {"on_each_member's_sign": {"agree": 3, "disagree": 0}, "on_each_pair's_order": {"agree": 3, "disagree": 0}}, "PBEsol against r²SCAN": {"on_each_member's_sign": {"agree": 3, "disagree": 0}, "on_each_pair's_order": {"agree": 3, "disagree": 0}, "mean_difference": -11.0, "mean_absolute_difference_as_percent_of_the_mean_size": 6.0, "mean_absolute_difference_in_changes_between_members_as_percent_of_their_mean_size": 19.0}, "LDA against r²SCAN": {"on_each_member's_sign": {"agree": 3, "disagree": 0}, "on_each_pair's_order": {"agree": 3, "disagree": 0}, "mean_difference": -13.0, "mean_absolute_difference_as_percent_of_the_mean_size": 7.1, "mean_absolute_difference_in_changes_between_members_as_percent_of_their_mean_size": 28.6}}}]}